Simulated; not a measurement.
{"formula": "Ba2MgSbO6", "space_group": "R-3m", "property": "plasma frequency and Fermi velocity", "method": {"name": "r²SCAN", "program": "The DFT code and BoltzTraP2 26.3.1", "known_error": "In our tests on 28 metals, its plasma frequencies missed the measured ones by 13% in the median and were mostly too high, most of all in the magnets Fe and FeSn, at 1.7 and 2.6 times the measured."}, "notes": ["BoltzTraP2 interpolated the bands from 213 irreducible k-points. The sums over the Fermi surface are at 300 K, without spin–orbit coupling. The plasma frequency is Drude's, unscreened. All electrons are taken to have one mean free path λ, which isn't calculated. Correlations that make electrons heavier are left out.", "These are the figures of the magnetic order that is given, and can change much with that order.", "The remaining notes are on the crystal's structure and ground state.", "r²SCAN can give a metal moments that are too large, or that the real one lacks, and can choose the wrong order."], "caution": "The crystal's structure or ground state is in some doubt; see the notes after the results.", "values": {"plasma_frequency_eV": 1.14, "rms_fermi_velocity_1e5_m_per_s": 1.26, "resistivity_times_mean_free_path_1e-16_ohm_m2": 49.9, "lowest_plasma_frequency_eV": 0.71, "highest_plasma_frequency_eV": 1.3, "resistivity_times_mean_free_path_along_best_axis_1e-16_ohm_m2": 38.8, "resistivity_times_mean_free_path_along_worst_axis_1e-16_ohm_m2": 117, "spin_polarisation_of_current_percent": -100}, "structure": {"cell": {"a": 5.826, "c": 29.387}, "sites": [["Ba", "6c", 0, 0, 0.1283], ["Ba", "6c", 0, 0, 0.288], ["Mg", "3a", 0, 0, 0], ["Mg", "3b", 0, 0, 0.5], ["Sb", "6c", 0, 0, 0.4093], ["O", "18h", 0.153, 0.847, 0.4539], ["O", "18h", 0.1642, 0.8358, 0.6258]], "relaxed_in": "r²SCAN", "starting_structure": "a calculated one from the Alexandria database"}, "ground_state": {"method": "r²SCAN", "program": "dft", "energy_above_hull_meV_per_atom": 108, "magnetic_order": "ferromagnetic", "kind_of_order_is_decided_in_this_method": false}, "notes_on_the_results": {"notes": ["The plasma frequency is 1.30 eV in the ab plane and 0.71 along c, with a root mean square of 1.14.", "The resistivity times λ is 38.8 × 10⁻¹⁶ Ω m² in the ab plane and 117 along c, with a harmonic mean of 49.9.", "The mean plasma frequency is 0.01 eV for the majority spin and 1.14 eV for the minority spin, which add in squares. In these sums the two spins have 0.00 and 0.45 states per eV and atom. With one relaxation time, the current's spin polarisation is 100%, in favour of the minority spin.", "The remaining notes are on the crystal's structure and ground state.", "The magnetic order is undecided, since the lowest states are too close to rank with confidence.", "The crystal's carriers and moments are those of holes in its anions' p bands. A functional without exact exchange spreads such holes too far, and so can a hybrid on the same symmetric structure. A real crystal would probably trap them, on single anions or in bonds between two, and not be a magnetic metal."]}, "run_times": {"this_property": ["r²SCAN single point with band energies, 5 runs (20 atoms, 392 k-points, spin-polarised): from 34 s (bands at 35 k-points) to 2.2 min (bands at 320 k-points) on 16 vCPUs (Intel Xeon), summing to 6.3 min.", "BoltzTraP2, band interpolation and Boltzmann transport, 3 runs (20 atoms, 18 bands): from 5 s (35 irreducible k-points) to 5 s (213 irreducible k-points) on 4 vCPUs (Intel Xeon), summing to 15 s.", "Together these used 1.7 vCPU-hours."]}}